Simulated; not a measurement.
{"formula": "CdIn2Se4", "space_group": "P-42m", "property": "lattice thermal conductivity", "of": {"temperature_K": 600}, "method": {"name": "the phonons' Boltzmann equation with three-phonon, four-phonon and isotope scattering, and wave-like tunnelling between branches, on forces from r²SCAN+rVV10", "program": "The DFT code, phono3py 4.13 and FourPhonon 1.3, with our own scripts for the force constants", "known_error": "In our test of r²SCAN near 300 K on 44 crystals that are bonded in three dimensions, it lay typically 13% above single crystals' measured values and 50% above polycrystals', and one in ten was off by a factor of 2."}, "notes": ["The crystal is taken as perfectly ordered, and any mixing of its elements on one kind of site, as in a solid solution, would usually lower the conductivity, and greatly if their masses differ widely.", "The conductivity is a mean over directions, for the perfect lattice as it is at 0 K, whether or not that survives to this temperature.", "The force constants were fitted to the forces in 148 randomly displaced supercells, with Born charges found by perturbation theory with r²SCAN.", "The strongest bonds set the cubic forces' share, which says little of a loosely held atom.", "The carriers' medians are weighted by the heat that each mode carries, and that of the free path needn't be the product of the other two. These medians follow whichever modes still carry the heat, so more scattering can raise them.", "Branches are counted from the lowest at each wavevector.", "The phonons' mesh has 1,859 wavevectors, and a listed mode's share of the heat is that of all its equivalent wavevectors together. The modes nearest Γ also stand for the longer waves that the mesh misses, so their shares, and those of the lowest frequencies, depend on the mesh. The four-phonon rates are sampled at random, so the lifetime and share of a mode that is scattered mostly that way can be far off.", "Tunnelling between branches is in the conductivity, and is left out of the shares of the heat and of the medians.", "Wavevectors q are in the reciprocal axes of the conventional cell.", "The remaining notes are on the crystal's structure and ground state.", "The gap in r²SCAN+rVV10 is typically 20 to 30% too narrow, by our tests."], "caution": "Some of these results are doubtful; see the notes after them.", "structure": {"cell": {"a": 5.797, "c": 5.953}, "sites": [["Cd", "1a", 0, 0, 0], ["In", "2f", 0.5, 0, 0.5], ["Se", "4n", 0.2747, 0.2747, 0.2323]], "relaxed_in": "r²SCAN+rVV10", "starting_structure": "a calculated one from the Materials Project"}, "values": {"conductivity_W_per_m_K": 1.9, "conductivity_by_axis_W_per_m_K": {"a": 2.1, "b": 2.1, "c": 1.4}, "isotopically_pure_conductivity_W_per_m_K": 1.9, "conductivity_in_100_nm_grains_W_per_m_K": 1.4, "conductivity_by_axis_within_one_100_nm_grain_W_per_m_K": {"a": 1.6, "b": 1.6, "c": 1.0}, "frequency_below_which_heat_is_carried_in_100_nm_grains_cm-1": {"50%": 37, "90%": 74}, "percent_of_heat_by_the_lowest_three_branches_in_100_nm_grains": 72, "lattice_thermal_diffusivity_mm2_per_s": 1.3, "isochoric_heat_capacity_MJ_per_m3_K": 1.43, "heat_carriers": {"median_free_path_nm": 21, "median_speed_km_per_s": 1.6, "median_lifetime_ps": 12, "percent_of_heat_capacity_that_carries_half_the_heat": 1.6}, "frequency_below_which_heat_is_carried_cm-1": {"50%": 33, "90%": 67}, "percent_of_heat_by_frequency_cm-1": {"0 to 10": 6, "10 to 20": 19, "20 to 30": 19, "30 to 40": 23, "40 to 50": 12, "50 to 60": 8, "60 to 70": 5, "70 to 80": 3, "80 to 90": 0, "90 to 100": 1, "over 100": 4}, "percent_of_heat_by_branch": {"1": 28, "2": 25, "3": 26, "4": 3, "5": 2, "6": 3, "7 to 21": 12}, "modes_that_carry_the_most_heat": [{"branch": 3, "at": "q = (1/13, 0, 0)", "equivalent_wavevectors": 4, "frequency_cm-1": 14, "speed_km_per_s": 3.0, "lifetime_ps": 89, "percent_of_heat": 3.5}, {"branch": 3, "at": "q = (1/13, 0, 1/11)", "equivalent_wavevectors": 8, "frequency_cm-1": 22, "speed_km_per_s": 3.1, "lifetime_ps": 31, "percent_of_heat": 2.4}, {"branch": 2, "at": "q = (1/13, 0, 0)", "equivalent_wavevectors": 4, "frequency_cm-1": 10, "speed_km_per_s": 2.2, "lifetime_ps": 100, "percent_of_heat": 2.2}, {"branch": 1, "at": "q = (1/13, 0, 0)", "equivalent_wavevectors": 4, "frequency_cm-1": 9, "speed_km_per_s": 2.0, "lifetime_ps": 120, "percent_of_heat": 2.1}, {"branch": 3, "at": "q = (0, 0, 1/11)", "equivalent_wavevectors": 2, "frequency_cm-1": 15, "speed_km_per_s": 2.9, "lifetime_ps": 86, "percent_of_heat": 1.8}, {"branch": 3, "at": "q = (2/13, 1/13, 1/11)", "equivalent_wavevectors": 16, "frequency_cm-1": 39, "speed_km_per_s": 3.0, "lifetime_ps": 14, "percent_of_heat": 1.6}, {"branch": 1, "at": "q = (2/13, 1/13, 0)", "equivalent_wavevectors": 8, "frequency_cm-1": 15, "speed_km_per_s": 2.5, "lifetime_ps": 41, "percent_of_heat": 1.6}, {"branch": 1, "at": "q = (1/13, 0, 1/11)", "equivalent_wavevectors": 8, "frequency_cm-1": 9, "speed_km_per_s": 1.4, "lifetime_ps": 92, "percent_of_heat": 1.4}], "heat_capacity_weighted_anharmonic_linewidth_percent_of_frequency": 2.7, "that_linewidth_without_four_phonon_scattering_percent": 1.6, "cubic_forces_at_classical_thermal_displacements_percent_of_harmonic": 29, "four_phonon_percent_of_heat_carrying_phonons_scattering": 28, "tunnelling_percent_of_conductivity": 6}, "ground_state": {"method": "r²SCAN+rVV10", "program": "dft", "energy_above_hull_meV_per_atom": 0, "magnetic_order": "none"}, "notes_on_the_results": {"notes": ["The conductivity would be 45% higher without four-phonon scattering, and 2% lower in the relaxation-time approximation.", "Our own correction for the longest sound waves, which phono3py's mesh samples poorly, gives 8% of the conductivity.", "The grains' walls are taken to scatter every phonon. The conductivity in grains includes 0.11 W/(m K) of tunnelling, which was calculated again with the walls' scattering added to the modes' widths. The values by axis within one grain include tunnelling.", "Tunnelling isn't calculated again for the mean values without four-phonon scattering and with one isotope of each element, but is held at 0.11 W/(m K).", "By the fitted force constants, the lowest optical mode at Γ is 50 cm⁻¹, moving the atoms mostly perpendicular to c, with 39% of its kinetic energy on Cd, 33% on Se and 28% on In; and the lowest mode of the waves that double the cell, at A, is 22 cm⁻¹, moving the atoms mostly perpendicular to c, with 56% of its kinetic energy on In and 44% on Se. Under 40 cm⁻¹ the fit can be off by tens of cm⁻¹, and can hide a weak instability. A mode can be low because its atoms are heavy, so these shares needn't show which atom is held most loosely.", "A separate calculation of its harmonic spectrum, by frozen waves, found no imaginary mode at its own wavevectors."]}, "run_times": {"this_property": ["Drawing of randomly displaced supercells: 1 s on 4 vCPUs (AMD EPYC).", "r²SCAN+rVV10 single point, 76 runs: from 8 s (28 atoms, 9 k-points) to 21 s (35 atoms, 16 k-points) on 16 vCPUs (AMD EPYC), summing to 15 min.", "r²SCAN+rVV10 single point, 76 runs: from 13 s (21 atoms, 12 k-points) to 30 s (28 atoms, 2×2×2 k-mesh) on 4 vCPUs (AMD EPYC), summing to 27 min.", "r²SCAN DFPT permittivity and Born charges with their ground state (7 atoms, 108 k-points, further k-points of its own for the field's response): 23 s on 16 vCPUs (AMD EPYC).", "phono3py and FourPhonon, phonon Boltzmann transport with three-phonon scattering and randomly sampled four-phonon processes, after a fit of force constants to given forces (7 atoms, 1,859 three-phonon q-points): 4.5 min on 16 vCPUs (AMD EPYC).", "Together these used 7.2 vCPU-hours."]}}